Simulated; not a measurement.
{"material": "Ni(001) on ThO₂(110) (fluorite structure)", "family": "metal films on oxides and halides", "design": {"metal": "Ni(001)", "substrate": "ThO2(110)"}, "interface": "Ni(001) on ThO₂(110) (fluorite structure)", "metal_structure": "fcc", "model": "A clean film on a clean face, at 0 K. It is strained to a common cell with at least six of its atoms to a layer, and never to a smaller one or a multiple of that, even where the two lattices match, so it usually meets the face at many different sites. The work of adhesion is the work to part them, or twice the metal's surface energy if that is less. The contact angle follows from it by the Young–Dupré equation.", "method": "r²SCAN+rVV10 with PAW at 450 eV, in the DFT code. The learned potential PET-MAD searched for the face's reconstruction and the film's placing, and DFT relaxed the lowest that it found, with the ceramic's lower half held and the film's outer layers rigid. There is no dipole correction. Each material's crystal and surface energy, and an insulator's band edges, were calculated once beforehand, and aren't among this design's timed runs.", "check_against_measurements": {"summary": "The work of adhesion was compared with published wetting, mostly read at second hand (Harding 1970, Ogino 1973, Li 1992, Gladkikh 2015, and others). Nearly all is of liquid drops, whose works were divided by 0.78, the median ratio of the liquids' measured tensions to the calculated surface energies. On 46 pairs, changes were 0.73 J/m² off, against 0.84 for predicting none, but changes of substrate alone were no better than predicting none, and Fe, Co and Ni on silica came out about 1 J/m² too low. So the least change is supported only for a change of metal. A single contact angle, fitted to all pairs, does better, at 0.60. Pairs that reacted in the laboratory were left out, though some are allowed here, such as Ti on MgO. The angle was not scored, and the height and the barrier are unchecked. Three pairs that were found later, on Y₂O₃ and BaTiO₃, were missed by 0.4 to 0.6 J/m², and leave those figures nearly as they are. Only 16 of the listed crystals were compared, so the rest are unchecked, as are films of Sb, Bi and compounds.", "properties": {"work of adhesion": {"bar": "missed, with an error in a change of 0.73 J/m² where at most 0.45 was allowed, and 73% of signs right where 80% were needed", "least_change_taken_as_resolved": "0.8 J/m²"}}, "failed": {"a work of adhesion's change between two substrates": "an error in a change of 0.68 J/m², against a bar of 0.45 and 0.60 for predicting no change"}}, "warnings": ["The pair was screened for reactions by a potential with no spin, which can miss this metal's."], "work_of_adhesion_J_per_m2": 1.41, "work_to_part_J_per_m2": 1.41, "work_to_part_before_sides_relax_J_per_m2": 1.94, "work_to_part_by_PET_MAD_J_per_m2": 0.99, "given_back_as_sides_relax_J_per_m2": {"film": 0.37, "ceramic": 0.16}, "contact_angle_degrees": 121, "metal_surface_energy_J_per_m2": 2.91, "ceramic_surface_energy_mean_of_both_faces_J_per_m2": 1.63, "first_layer_above_highest_ceramic_atom_angstrom": 2.2, "first_layer_to_nearest_ceramic_atom": {"Ni–O": {"least_angstrom": 1.96, "mean_angstrom": 2.71, "film_atoms": 15, "film_atoms_near_the_least": 5, "near_means_within_angstrom": 0.35}, "Ni–Th": {"least_angstrom": 2.75, "mean_angstrom": 3.16, "film_atoms": 15, "film_atoms_near_the_least": 8, "near_means_within_angstrom": 0.35}}, "in_the_top_angstrom_of_a_cell_of_the_bare_face": "2 O and 1 Th", "area_angstrom2": 88.3, "film_principal_strains": [0.0193, -0.0389], "angle_as_laid_between_film_shortest_in_plane_bond_and_face_shortest_repeat_degrees": 17.4, "k_mesh": [4, 2, 1], "electron_barrier_with_HSE06_edges_eV": 3.2, "ceramic_HSE06_gap_on_its_mesh_eV": 6.26, "barrier_range_over_the_middle_atoms_eV": 0.34, "barrier_definition": "The bulk's HSE06 conduction edge, lined up on the electrostatic potential at the slab's middle atoms, less the slab's r²SCAN+rVV10 Fermi level. The range is the span of those atoms' line-ups. That span is between single sites of a thin, relaxed slab, and isn't the mean's error. In 173 test designs the innermost atoms alone moved the mean by at most about 0.25 eV.", "bulk_HSE06_and_r2SCAN_edges_seconds_on_16_CPUs": 8, "structure_relaxed_by_PET_MAD": {"cell_angstrom": [[-7.901, 0.0, 0.0], [-3.951, -11.174, 0.0], [0.0, 0.0, 26.385]], "elements": ["O", "O", "O", "O", "Th", "Th", "Th", "Th", "O", "O", "O", "O", "O", "O", "O", "O", "Th", "Th", "Th", "Th", "O", "O", "O", "O", "O", "O", "O", "O", "Th", "Th", "Th", "Th", "O", "O", "O", "O", "O", "O", "O", "O", "Th", "Th", "Th", "Th", "O", "O", "O", "O", "O", "O", "O", "O", "Th", "Th", "Th", "Th", "O", "O", "O", "O", "Ni", "Ni", "Ni", "Ni", "Ni", "Ni", "Ni", "Ni", "Ni", "Ni", "Ni", "Ni", "Ni", "Ni", "Ni", "Ni", "Ni", "Ni", "Ni", "Ni", "Ni", "Ni", "Ni", "Ni", "Ni", "Ni", "Ni", "Ni", "Ni", "Ni", "Ni", "Ni", "Ni", "Ni", "Ni", "Ni", "Ni", "Ni", "Ni", "Ni", "Ni", "Ni", "Ni", "Ni", "Ni", "Ni", "Ni", "Ni", "Ni", "Ni", "Ni", "Ni", "Ni", "Ni", "Ni", "Ni", "Ni", "Ni", "Ni", "Ni"], "positions_angstrom": [[-5.926, -1.314, 5.5], [-1.975, -1.314, 5.5], [-5.926, -6.901, 5.5], [-9.876, -6.901, 5.5], [-7.9, -5.586, 5.588], [-3.95, -5.586, 5.588], [-7.9, -11.173, 5.588], [-11.851, -11.173, 5.588], [-5.926, -4.271, 5.5], [-1.975, -4.271, 5.5], [-5.926, -9.858, 5.5], [-9.876, -9.858, 5.5], [-7.901, -4.206, 7.403], [-3.95, -4.206, 7.403], [-7.901, -9.792, 7.403], [-3.95, -9.792, 7.403], [-5.925, -2.793, 7.338], [-1.975, -2.793, 7.338], [-5.925, -8.38, 7.338], [-9.876, -8.38, 7.338], [-7.901, -1.381, 7.403], [-3.95, -1.381, 7.403], [-7.901, -6.968, 7.403], [-3.95, -6.968, 7.403], [-5.926, -1.397, 9.384], [-1.975, -1.397, 9.384], [-5.926, -6.984, 9.384], [-9.876, -6.984, 9.384], [-7.901, -5.587, 9.384], [-3.95, -5.587, 9.384], [-3.95, 0.0, 9.384], [0.0, 0.0, 9.384], [-5.926, -4.19, 9.384], [-1.975, -4.19, 9.384], [-5.926, -9.777, 9.384], [-9.876, -9.777, 9.384], [-7.845, -4.175, 11.369], [-3.994, -4.214, 11.333], [-7.823, -9.778, 11.349], [-4.045, -9.77, 11.348], [-5.91, -2.803, 11.459], [-1.984, -2.789, 11.397], [-5.945, -8.368, 11.469], [-9.861, -8.42, 11.422], [-7.827, -1.392, 11.34], [-4.028, -1.397, 11.35], [-7.923, -6.962, 11.357], [-3.93, -7.0, 11.419], [-5.964, -1.436, 13.499], [-1.981, -1.277, 13.087], [-6.036, -6.944, 13.431], [-9.73, -7.115, 13.506], [-7.933, -5.549, 13.271], [-3.906, -5.617, 13.288], [-7.907, -11.192, 13.261], [-11.868, -11.184, 13.24], [-5.784, -4.224, 13.463], [-2.019, -4.335, 13.148], [-5.949, -9.747, 13.474], [-9.881, -9.976, 13.043], [-13.124, -11.548, 15.802], [-10.778, -10.638, 15.792], [-8.438, -9.916, 15.764], [-13.942, -9.408, 15.346], [-14.744, -14.398, 15.662], [-12.335, -13.763, 15.72], [-9.949, -12.84, 15.383], [-15.492, -12.153, 15.827], [-16.221, -17.323, 15.844], [-13.919, -16.594, 15.787], [-11.594, -16.018, 15.827], [-17.316, -15.159, 15.356], [-11.652, -8.44, 15.703], [-13.34, -18.853, 15.325], [-18.319, -18.257, 15.333], [-14.712, -10.636, 17.414], [-12.372, -9.953, 17.401], [-9.95, -9.127, 17.384], [-7.551, -8.399, 17.255], [-16.386, -13.707, 17.315], [-13.955, -12.966, 17.444], [-11.526, -12.217, 17.394], [-9.21, -11.447, 17.416], [-17.888, -16.675, 17.396], [-15.525, -15.843, 17.428], [-13.133, -15.169, 17.453], [-10.73, -14.413, 17.357], [-17.13, -18.927, 17.378], [-14.712, -18.134, 17.424], [-12.37, -17.478, 17.392], [-13.144, -11.439, 19.151], [-10.774, -10.694, 19.151], [-8.404, -9.95, 19.151], [-13.934, -9.205, 19.151], [-14.724, -14.419, 19.151], [-12.354, -13.674, 19.151], [-9.984, -12.929, 19.151], [-15.514, -12.184, 19.151], [-16.304, -17.399, 19.151], [-13.934, -16.654, 19.151], [-11.564, -15.909, 19.151], [-17.095, -15.164, 19.151], [-11.564, -8.46, 19.151], [-13.144, -18.888, 19.151], [-18.675, -18.144, 19.151], [-14.724, -10.694, 20.885], [-12.354, -9.95, 20.885], [-9.984, -9.204, 20.885], [-7.613, -8.46, 20.885], [-16.305, -13.674, 20.885], [-13.934, -12.929, 20.885], [-11.564, -12.184, 20.885], [-9.194, -11.439, 20.885], [-17.885, -16.654, 20.885], [-15.514, -15.909, 20.885], [-13.144, -15.164, 20.885], [-10.774, -14.419, 20.885], [-17.095, -18.888, 20.885], [-14.724, -18.144, 20.885], [-12.354, -17.399, 20.885]]}, "structure_relaxed_by_DFT": {"cell_angstrom": [[-7.901, 0.0, 0.0], [-3.951, -11.174, 0.0], [0.0, 0.0, 26.385]], "elements": ["O", "O", "O", "O", "Th", "Th", "Th", "Th", "O", "O", "O", "O", "O", "O", "O", "O", "Th", "Th", "Th", "Th", "O", "O", "O", "O", "O", "O", "O", "O", "Th", "Th", "Th", "Th", "O", "O", "O", "O", "O", "O", "O", "O", "Th", "Th", "Th", "Th", "O", "O", "O", "O", "O", "O", "O", "O", "Th", "Th", "Th", "Th", "O", "O", "O", "O", "Ni", "Ni", "Ni", "Ni", "Ni", "Ni", "Ni", "Ni", "Ni", "Ni", "Ni", "Ni", "Ni", "Ni", "Ni", "Ni", "Ni", "Ni", "Ni", "Ni", "Ni", "Ni", "Ni", "Ni", "Ni", "Ni", "Ni", "Ni", "Ni", "Ni", "Ni", "Ni", "Ni", "Ni", "Ni", "Ni", "Ni", "Ni", "Ni", "Ni", "Ni", "Ni", "Ni", "Ni", "Ni", "Ni", "Ni", "Ni", "Ni", "Ni", "Ni", "Ni", "Ni", "Ni", "Ni", "Ni", "Ni", "Ni", "Ni", "Ni"], "positions_angstrom": [[-5.926, -1.314, 5.5], [-1.975, -1.314, 5.5], [-5.926, -6.901, 5.5], [-9.876, -6.901, 5.5], [-7.9, -5.586, 5.588], [-3.95, -5.586, 5.588], [-7.9, -11.173, 5.588], [-11.851, -11.173, 5.588], [-5.926, -4.271, 5.5], [-1.975, -4.271, 5.5], [-5.926, -9.858, 5.5], [-9.876, -9.858, 5.5], [-7.901, -4.206, 7.403], [-3.95, -4.206, 7.403], [-7.901, -9.792, 7.403], [-3.95, -9.792, 7.403], [-5.925, -2.793, 7.338], [-1.975, -2.793, 7.338], [-5.925, -8.38, 7.338], [-9.876, -8.38, 7.338], [-7.901, -1.381, 7.403], [-3.95, -1.381, 7.403], [-7.901, -6.968, 7.403], [-3.95, -6.968, 7.403], [-5.926, -1.397, 9.384], [-1.975, -1.397, 9.384], [-5.926, -6.984, 9.384], [-9.876, -6.984, 9.384], [-7.901, -5.587, 9.384], [-3.95, -5.587, 9.384], [-3.95, 0.0, 9.384], [0.0, 0.0, 9.384], [-5.926, -4.19, 9.384], [-1.975, -4.19, 9.384], [-5.926, -9.777, 9.384], [-9.876, -9.777, 9.384], [-7.878, -4.173, 11.374], [-3.968, -4.212, 11.344], [-7.841, -9.771, 11.339], [-4.021, -9.765, 11.343], [-5.915, -2.801, 11.408], [-1.982, -2.787, 11.383], [-5.944, -8.372, 11.414], [-9.866, -8.411, 11.387], [-7.842, -1.398, 11.339], [-4.006, -1.407, 11.345], [-7.922, -6.958, 11.361], [-3.94, -6.996, 11.404], [-5.952, -1.424, 13.442], [-1.966, -1.271, 13.114], [-6.042, -6.93, 13.401], [-9.769, -7.054, 13.469], [-7.932, -5.541, 13.238], [-3.933, -5.609, 13.242], [-7.903, -11.191, 13.211], [-11.855, -11.177, 13.2], [-5.816, -4.219, 13.408], [-2.034, -4.271, 13.268], [-5.95, -9.747, 13.427], [-9.874, -9.944, 13.076], [-13.1, -11.498, 15.856], [-10.792, -10.633, 15.855], [-8.435, -9.92, 15.833], [-13.993, -9.391, 15.351], [-14.797, -14.423, 15.65], [-12.299, -13.722, 15.756], [-9.92, -12.813, 15.393], [-15.488, -12.141, 15.874], [-16.209, -17.311, 15.908], [-13.899, -16.619, 15.826], [-11.575, -15.993, 15.893], [-17.312, -15.172, 15.372], [-11.677, -8.437, 15.769], [-13.395, -18.894, 15.313], [-18.286, -18.192, 15.378], [-14.699, -10.648, 17.458], [-12.37, -9.934, 17.461], [-9.959, -9.121, 17.428], [-7.55, -8.403, 17.324], [-16.357, -13.698, 17.358], [-13.938, -12.969, 17.455], [-11.527, -12.207, 17.447], [-9.209, -11.442, 17.454], [-17.869, -16.658, 17.441], [-15.499, -15.843, 17.477], [-13.132, -15.154, 17.469], [-10.718, -14.398, 17.403], [-17.131, -18.907, 17.438], [-14.696, -18.134, 17.464], [-12.355, -17.469, 17.426], [-13.135, -11.432, 19.213], [-10.765, -10.687, 19.213], [-8.395, -9.942, 19.213], [-13.926, -9.198, 19.213], [-14.716, -14.412, 19.213], [-12.345, -13.667, 19.213], [-9.975, -12.922, 19.213], [-15.506, -12.177, 19.213], [-16.296, -17.392, 19.213], [-13.926, -16.647, 19.213], [-11.555, -15.902, 19.213], [-17.086, -15.157, 19.213], [-11.555, -8.453, 19.213], [-13.135, -18.882, 19.213], [-18.666, -18.137, 19.213], [-14.716, -10.687, 20.946], [-12.345, -9.942, 20.946], [-9.975, -9.198, 20.946], [-7.605, -8.453, 20.946], [-16.296, -13.667, 20.946], [-13.926, -12.922, 20.946], [-11.555, -12.177, 20.946], [-9.185, -11.432, 20.946], [-17.876, -16.647, 20.946], [-15.506, -15.902, 20.946], [-13.136, -15.157, 20.946], [-10.765, -14.412, 20.946], [-17.086, -18.882, 20.946], [-14.716, -18.137, 20.946], [-12.345, -17.392, 20.946]]}, "run_times": ["search of a film's placings with PET-MAD (120 atoms): 131 s on 16 vCPUs (AMD EPYC).", "r²SCAN+rVV10 relaxation of a slab (120 atoms): 360 s on 60 vCPUs (Intel Xeon).", "r²SCAN+rVV10 relaxation of a slab, 4 runs (60 atoms): 27 to 3,013 s each on 16 vCPUs (AMD EPYC, Intel Xeon).", "r²SCAN+rVV10 levels of a slab (120 atoms): 129 s on 60 vCPUs (Intel Xeon)."]}